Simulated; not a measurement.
{"formula": "Y4Ni3Zn", "space_group": "Pmm2", "property": "relaxed structure and formation energy", "method": {"name": "r²SCAN", "program": "dft", "known_error": "On alloys and other crystals with few anions or none in our tests, it missed measured formation enthalpies by 0.05 eV per atom and volumes by 1.5% on average. Its competing phases and elements may have used any of our builds. Put on one zero, their energies agreed within 0.13 meV per atom in nine of ten, but about one magnetic run in fifty ended in another state."}, "notes": ["A learned potential took the relaxation's first steps, and DFT finished it. No distortion of lower symmetry was looked for, except any that an order of spins or orbitals brings, so the crystal may be unstable against one.", "The hull is built from a list of measured and predicted phases of these elements, in the same method. Most of those were relaxed by a learned potential and then loosely by DFT, which in a few left the potential's cell as it was.", "In our tests the cohesive energies of 22 transition metals missed by 0.4 eV per atom on average, and a compound carries its elements' errors in proportion.", "The states at the Fermi level are averaged over about 0.1 eV.", "A label such as Y1 counts that element's sites, in the structure's order.", "The formation energy is relative to hcp Y (ferromagnetic in r²SCAN, unlike the real metal; the moments lower that metal by about 40 meV per Y atom), ferromagnetic fcc Ni and hcp Zn.", "Our list of phases has no other structure of this formula, so none was compared."], "structure": {"cell": {"a": 3.762, "b": 4.32, "c": 10.242}, "sites": [["Y", "1a", 0, 0, 0], ["Y", "1b", 0, 0.5, 0.2935], ["Y", "1c", 0.5, 0, 0.5059], ["Y", "1d", 0.5, 0.5, 0.7726], ["Ni", "1a", 0, 0, 0.7091], ["Ni", "1b", 0, 0.5, 0.5716], ["Ni", "1c", 0.5, 0, 0.2108], ["Zn", "1d", 0.5, 0.5, 0.0751]], "relaxed_in": "r²SCAN", "before_relaxation": {"source": "a calculated one from the Alexandria database", "space_group": "Pmm2", "cell": {"a": 3.741, "b": 4.319, "c": 10.446}, "sites": [["Y", "1a", 0, 0, 0], ["Y", "1b", 0, 0.5, 0.2952], ["Y", "1c", 0.5, 0, 0.508], ["Y", "1d", 0.5, 0.5, 0.7753], ["Ni", "1a", 0, 0, 0.7137], ["Ni", "1b", 0, 0.5, 0.5722], ["Ni", "1c", 0.5, 0, 0.2148], ["Zn", "1d", 0.5, 0.5, 0.075]]}}, "values": {"formation_energy_eV_per_atom": -0.361, "energy_above_hull_meV_per_atom": 16, "cohesive_energy_eV_per_atom": 4.35, "band_gap_eV": 0.0, "states_at_fermi_level_per_eV_per_atom": 0.68, "unenhanced_sommerfeld_coefficient_mJ_per_K2_per_mol_of_atoms": 1.6, "density_g_per_cm3": 5.96, "volume_Å3_per_atom": 20.81, "magnetic_order": "none", "dimensions_of_bonding": 3, "is_polar": true, "nearest_neighbours_Å": {"Ni–Zn": 2.57, "Ni–Ni": 2.58, "Y–Ni": 2.79}, "neighbours": {"Y1": "3 Ni (2 at 2.86 and 1 at 2.98 Å), 4 Zn at 2.97 Å and 8 Y (4 at 3.69, 2 at 3.70 and 2 at 3.76 Å)", "Y2": "5 Ni (1 at 2.85 and 4 at 2.99 Å), 2 Zn at 2.92 Å and 8 Y (4 at 3.60, 2 at 3.70 and 2 at 3.76 Å)", "Y3": "7 Ni (2 at 2.81, 4 at 2.94 and 1 at 3.02 Å) and 6 Y (2 at 3.48 and 4 at 3.60 Å)", "Y4": "6 Ni (2 at 2.79 and 4 at 2.94 Å), 1 Zn at 3.10 Å and 8 Y (2 at 3.48, 4 at 3.69 and 2 at 3.76 Å)", "Ni1 and Ni2": "2 Ni at 2.58 Å and 7 Y at 2.79 to 2.98 Å", "Ni3": "2 Zn at 2.57 Å (114° apart) and 7 Y (2 at 2.86, 4 at 2.99 and 1 at 3.02 Å)", "Zn": "2 Ni at 2.57 Å (114° apart) and 7 Y (2 at 2.92, 4 at 2.97 and 1 at 3.10 Å)"}, "shortest_distances_of_other_pairs_Å": {"Zn–Zn": 3.76}, "lowest_mixture_of_other_formulas": [{"formula": "YNi", "space_group": "Pnma", "share_of_atoms": 0.75, "formation_energy_eV_per_atom": -0.374, "structure_is_from": "the Materials Project"}, {"formula": "YZn", "space_group": "Pm-3m", "share_of_atoms": 0.25, "formation_energy_eV_per_atom": -0.385, "structure_is_from": "the Materials Project"}], "energy_above_that_mixture_meV_per_atom": 16}, "notes_on_the_results": {"notes": ["The relaxed crystal is itself among the listed phases, one from Alexandria.", "No lower state came from starting with parallel spins."]}, "run_times": {"relaxation_and_ground_state": ["The learned potential PET-OMat, first guess at the structure, which DFT may not use (8 atoms): 12 s on 4 vCPUs (AMD EPYC).", "r²SCAN single point, 5 runs (8 atoms): from 14 s (192 k-points, light settings) to 35 s (192 k-points, spin-polarised, light settings) on 4 vCPUs, summing to 1.8 min.", "r²SCAN relaxation (8 atoms, 240 k-points, 6 steps): 30 s on 4 vCPUs (AMD EPYC 9R45).", "r²SCAN single point with band energies (8 atoms, 288 k-points, bands at 255 k-points): 28 s on 4 vCPUs (Intel Xeon 6975P-C).", "Together these used 12 vCPU-minutes."]}}